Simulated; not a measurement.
{"formula": "Mn2ZnAs2", "space_group": "C2", "property": "the gap and the moments in a hybrid functional", "method": {"name": "a hybrid functional, starting from the crystal as relaxed in r²SCAN", "program": "dft", "settings": {"hybrid": "r2SCAN0"}, "run_in": "r²SCAN0", "as_run": ["The DFT code calculated the crystal as relaxed in r²SCAN, with no atom moved and in its magnetic order, in r²SCAN0, which has 25% exact exchange at every range, with the rest of exchange and correlation from r²SCAN."], "in_general": "Bands and any moments are made self-consistent in the hybrid from the ground state's magnetic order, with atoms held and without spin–orbit coupling. The less a crystal screens, the more exact exchange it needs. In our tests against 125 nonmagnetic solids' measured gaps, HSE06 was mostly nearer where PBE0 gave under 5 eV, which averaged 0.5 too wide. PBE0 was nearer above. Beyond 6.5 eV both fell short. The DFT code gives the levels and the moments, and our own scripts find the band edges among them.", "caveats": ["This follows a structure of 1991, with all the Zn in octahedra. The real crystal may have Zn and Mn mixed."]}, "notes": ["The DFT code calculated the crystal as relaxed in r²SCAN, with no atom moved and in its magnetic order, in r²SCAN0, which has 25% exact exchange at every range, with the rest of exchange and correlation from r²SCAN."], "values": {"band_gap_by_r²SCAN0_in_eV": 1.91}, "structure": {"cell": {"a": 6.626, "b": 4.449, "c": 6.719, "beta": 100.05}, "sites": [["Mn", "4c", 0.1672, 0, 0.3729], ["Zn", "2a", 0, 0.2421, 0], ["As", "4c", 0.2207, 0.013, 0.7603]], "relaxed_in": "r²SCAN", "starting_structure": "a calculated one from the Materials Project"}, "notes_on_the_results": {"notes": ["Band gap (r²SCAN0): 1.91 eV, indirect. The least direct gap is 2.05 eV. That is in the zone of the magnetic cell, which is twice as large as the crystal's primitive cell and folds its bands. r²SCAN's own gap is 0.62 eV, and its least direct gap is 0.71 eV.", "Moments in r²SCAN0: Mn 4.26 (3.95 before) μB, with a net moment of 0.00 μB per formula unit."]}, "run_times": {"this_calculation": ["r²SCAN0 single point (10 atoms, 50 k-points, spin-polarised): 76 s on 16 vCPUs (Intel Xeon).", "r²SCAN0 single point with band energies (10 atoms, 50 k-points, bands at 10 k-points, spin-polarised): 2.4 min on 16 vCPUs (Intel Xeon).", "Together these used 58 vCPU-minutes."]}}